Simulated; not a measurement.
{"material": "amorphous Sb₇S₅₀Te₄₃", "nominal_atomic_percent": {"S": 50.0, "Sb": 7.0, "Te": 43.0}, "how_its_cells_were_made": "A learned potential (a NEP) cooled 6 melts of about 99 atoms (starting temperature 1200 K) at 0.7 K/ps, under 0.3 GPa, and another, PET-MAD, annealed them. VASP, in r²SCAN+rVV10 without spin, then relaxed each glass's atoms and volume at 0 K. The melts were cooled under a load, which was chosen to bring six trial glasses near their measured densities. So fast a quench leaves more disorder than a real glass has, and the composition may really crystallise or unmix.", "cells": 6, "density": {"method": "The volume that VASP's r²SCAN+rVV10 gave after the learned potential's quench.", "known_error": "It was about 4% under the measured density in 32 chalcogenide glasses and films.", "g_per_cm3": 4.34}, "thermal_conductivity": {"method": "Calculated by the harmonic theory of Allen and Feldman, in r²SCAN+rVV10 without spin, by our plane-wave PAW DFT code. That relaxed each cell's atoms again at its volume, to 0.003 eV/Å, and found its force constants by perturbation theory, at 300 eV and Γ. They were interpolated to 4×4×4 wavevectors, with the long-ranged forces of the Born charges. Those forces are left out in cells 2, 3, 5 and 6, and the levels there are smeared by 0.05 eV. A mode's diffusivity sums its couplings to the others by the heat flux, and we gave that sum's delta function a Gaussian's standard deviation of 0.37 to 0.39 meV, which is four spacings of the lower half of the modes. The modes have Bose–Einstein statistics, and the structure is frozen at every temperature. Anharmonicity, the long free paths of sound waves, any electrons' heat and a film's interfaces are left out.", "known_error": "It usually reads low, and it failed its check on changes. For about 35 chalcogenide glasses and films at room temperature, it gave a median of about 0.75 of the measured value, and 0.6 to 1.15 for eight in ten. Most bulk selenides read about 0.7, as did Ge₂Sb₂Te₅, the best-measured film, while one laboratory's films and two Te-rich glasses mostly read high. It followed the changes among bulk Ge–Ga–Se glasses, but among like tellurides it did worse than assuming none. Other temperatures are unchecked, and many such glasses soften or crystallise below 600 K.", "numerical_tests": "In tests on about ten chalcogenide cells, another k-point moved the value at 300 K by up to 4%, and the recommended 500 eV by about 1% at most. Leaving out the Born charges' forces lowered it by 2 to 6%. VASP's force constants, with our own sum, gave 7% more in one cell. Twice the atoms moved GeSe₂'s by −1 ± 3%.", "cautions": ["Some of these results are doubtful; see the notes after them."], "at_300_k_w_per_m_k": 0.147, "its_standard_error_over_the_cells": 0.006, "by_cell_at_300_k_w_per_m_k": {"1": 0.153, "2": 0.13, "3": 0.166, "4": 0.157, "5": 0.139, "6": 0.14}, "thermal_diffusivity_at_300_k_mm2_per_s": 0.115, "by_temperature_w_per_m_k": {"100 K": 0.135, "150 K": 0.142, "200 K": 0.145, "250 K": 0.146, "300 K": 0.147, "400 K": 0.148, "500 K": 0.149, "600 K": 0.149}, "notes_on_the_results": {"cautions": ["In cell 3, some interpolated modes away from Γ are imaginary, and are left out.", "Cell 2: Its response to a field was very uneven, or off by over 10% by the program's estimate, so it was run again without the field."]}}, "minimum_thermal_conductivity": {"method": "Cahill and Pohl's formula, for comparison, with the speeds of sound from Voigt's averages of VASP's r²SCAN+rVV10 elastic constants. For those a learned potential proposed how the ions follow a strain.", "known_error": "It reads high. For about 35 chalcogenides, the value at 300 K was a median 1.3 times the measured one, and 1.1 to 2.1 for eight in ten. Such cells' Young's moduli average about 14% under the measured ones, so the speeds are probably a little low.", "longitudinal_and_transverse_speeds_km_per_s": [2.33, 1.25], "at_300_k_w_per_m_k": 0.27, "at_high_temperature_w_per_m_k": 0.28}, "thermodynamics": {"method": "Our harmonic sums over the same r²SCAN+rVV10 modes of our DFT code, at constant volume.", "known_error": "They weren't checked against measurements. They leave out anharmonicity, expansion, the glass transition and the configurational entropy.", "heat_capacity_j_per_g_k": {"100 K": 0.216, "150 K": 0.254, "200 K": 0.275, "250 K": 0.287, "300 K": 0.294, "400 K": 0.302, "500 K": 0.306, "600 K": 0.309}, "vibrational_entropy_at_300_k_j_per_k_and_mole_of_atoms": 41.6, "zero_point_energy_mev_per_atom": 28.3}, "vibrations": {"method": "Our sums over the same harmonic r²SCAN+rVV10 modes and Allen–Feldman diffusivities of our DFT code, with the cells pooled. A participation ratio is 1 where all atoms share a mode's energy equally.", "known_error": "They weren't checked against measurements. In four cells of various glasses, VASP's wavenumbers agreed within about 5 cm⁻¹ (root mean square). So small a cell describes the lowest band poorly, and overstates a localised mode's participation ratio.", "columns": ["per cent of the modes", "their mean diffusivity in mm²/s", "per cent of the conductivity at 300 K", "their mean participation ratio at Γ", "per cent of the infrared intensity at Γ, by the Born charges of cells 1 and 4"], "by_wavenumber_per_cm": {"0 to 50": [18.5, 0.293, 50.2, 0.38, 4.3], "50 to 100": [25.3, 0.14, 32.6, 0.36, 12.1], "100 to 150": [17.9, 0.065, 10.5, 0.24, 18.6], "150 to 200": [10.7, 0.037, 3.4, 0.14, 15.8], "200 to 250": [4.7, 0.016, 0.6, 0.05, 14.2], "250 to 300": [8.8, 0.021, 1.5, 0.06, 16.9], "300 to 350": [7.7, 0.02, 1.2, 0.06, 11.7], "350 to 400": [1.9, 0.002, 0.0, 0.02, 4.5], "400 to 450": [1.6, 0.002, 0.0, 0.03, 0.6], "450 to 500": [2.2, 0.001, 0.0, 0.02, 1.2], "500 to 550": [0.6, 0.0, 0.0, 0.02, 0.0]}}, "run_times": ["r²SCAN+rVV10 relaxation, perturbation theory with a field and Allen–Feldman sums in our DFT code, 3 runs (97 to 101 atoms): 657 to 876 s each on 16 vCPUs (AMD EPYC).", "r²SCAN+rVV10 relaxation, perturbation theory and Allen–Feldman sums in our DFT code, 4 runs (97 to 101 atoms): 735 to 845 s each on 16 vCPUs (AMD EPYC)."]}